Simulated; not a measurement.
{"property": "XPS core-level shifts at a defect", "host": "orthorhombic Si₂N₂O", "formula": "Si2N2O", "space_group": "Cmc2_1", "defect": "Sn on a site of Si", "symbol": "Sn_Si(0)", "charge": 0, "series": ["Core-level shifts of the host's atoms around a guest on a site of Si in orthorhombic Si₂N₂O"], "method": "Every value is calculated by DFT, and not measured, in the plane-wave PAW program VASP 6.6.1. The cell has 160 sites, on a lattice from r²SCAN in our DFT code, with one mean-value k-point, a cutoff of 410 eV and the PAW files N, O, Si_GW and Sn_d. The start is the lowest state of this charge in an earlier search of many sites, shapes and spins, in r²SCAN and HSE06. Its relaxation is in the meta-GGA r²SCAN, as a closed shell. That state's bonds, charges and core levels are used to choose at most three atoms, within 5.5 Å of the defect. On that structure, r²SCAN, the screened hybrid HSE06 and the GGA PBEsol give each one's binding energy as the difference of two total energies (ΔSCF), without and with a whole core hole. Its electron leaves the cell, the valence electrons relax, and the atoms and the other core electrons are held. The hole has no spin, and there is no spin–orbit coupling. Such an energy holds a constant of the PAW file, so only its shift is given, from a reference in the same supercell. Our own code aligns each cell with the perfect one by its far atoms' core levels, and takes out the potential of a charged defect's images, as Kumagai and Oba's point charges (Phys. Rev. B 89, 195205) in the crystal's calculated static permittivity. Bader charges are from critic2, with the smooth valence density summed in the whole density's basins, so they can differ from all-electron ones. The warm-ups start from neutral atoms' density, which in a charged cell draws a harmless warning from VASP's mixer (BRMIX).", "definitions": "A positive shift is to a higher binding energy. It's that between two peaks of one sample, with one Fermi level, in the limit of few defects. A defect that moves the Fermi level also moves all the peaks together, which isn't counted. A charged defect's own potential is counted, with no screening by free carriers or by a nearby defect of the other sign. The initial-state part is from the Kohn–Sham core level in the ground state, and the screening part is the rest, which is negative where the electrons screen the hole better than at the reference. The final state is the one that an SCF with a closed shell reached, and there are no satellites, widths or intensities. Few atoms lie beside a dilute defect, so a shift doesn't show that its peak could be seen. A small v is a vacancy.", "lab_check": "This method missed its lab check, whose mark was a mean miss of 25%. On 36 shifts of a host's atom with one or two known bonds changed, r²SCAN's mean miss was 0.63 eV, or 56% of the measured shifts' mean size (59% in HSE06 and 52% in PBEsol). Of the 34 that were measured at 0.3 eV or more, it gave 33 the right sign and 1 almost no shift, but it gave the smaller shift of Si–H in silicon the wrong sign. All are lines of O, C, Si, Ge or As, so no metal's line was checked, and none was measured at a lone defect in a bulk crystal. They are of the same bond at a surface, at an interface or in a film, where its strain, screening and charge differ. Our shift was too large in 13 of the 14 where our defect was charged (mostly O–H), and too small in 15 of the 22 where it was neutral. On 6 shifts between two forms of a guest, mostly in heavily doped or implanted samples, r²SCAN's mean miss was 2.55 eV (89%), with every sign right. Most of that miss is from two shifts in SiO₂ between forms of opposite charge, which it made about 2.5 times too large.", "known_error": "In our tests in r²SCAN, a cell about twice as large moved 35 shifts at 16 charged defects by a mean 0.02 eV (1.5% of their mean size) and at most 0.08, and 12 shifts at 6 neutral ones by a mean 0.04 eV (6%) and at most 0.15, at a deep defect in silicon. A cutoff of 600 eV with harder PAW files for the light elements moved 20 shifts by a mean 0.01 eV (0.7%). Like atoms' core levels in the perfect cells differ by up to 0.04 eV, and mostly by under 0.01, so a shift of under 0.1 eV means little. Searching 47 defects again, with three times the random moves, found a state that was over 0.1 eV lower at 5 of their 154 stable charges (3%), all in oxides.", "notes": ["Sn's own line isn't given, as this defect is the reference for Sn's other forms in this crystal.", "In our tests on a few gas molecules, the frozen core of this PAW file for Si made Si 2p shifts about 10% larger than all-electron ΔSCF's in PySCF with bonds to F or Cl, and about 20% with bonds to O."], "lines": [{"line": "N 1s", "atom": "N3", "which": "the N whose bonds the defect changes most, or one of several such, which is on or near a site of its own, 2.0 Å from the nearest part of the defect", "neighbours_in_r²SCAN": "2 Si at 1.70 Å and 1 Sn at 1.97 Å", "Bader_charge_in_r²SCAN_e": -2.06, "against": "the line of N in the perfect crystal", "shift_eV": {"r²SCAN": -0.24, "HSE06": -0.21, "PBEsol": -0.21}, "agreement_between_methods": "The three methods agree on the sign. They span 0.03 eV, or 14% of their mean size.", "parts_in_r²SCAN_eV": {"initial_state": 0.06, "screening": -0.3}, "alignment_and_images_included_in_r²SCAN_eV": 0.09, "reference_sites_in_r²SCAN": [{"neighbours": "3 Si at 1.72 to 1.73 Å", "Bader_charge_e": -2.31}]}, {"line": "O 1s", "atom": "O2", "which": "the O whose bonds the defect changes most, or one of several such, which is on or near a site of its own, 1.9 Å from the nearest part of the defect", "neighbours_in_r²SCAN": "1 Si at 1.62 Å and 1 Sn at 1.92 Å", "Bader_charge_in_r²SCAN_e": -1.45, "against": "the line of O in the perfect crystal", "shift_eV": {"r²SCAN": -0.56, "HSE06": -0.53, "PBEsol": -0.54}, "agreement_between_methods": "The three methods agree on the sign. They span 0.03 eV, or 6% of their mean size.", "parts_in_r²SCAN_eV": {"initial_state": -0.05, "screening": -0.51}, "alignment_and_images_included_in_r²SCAN_eV": 0.09, "reference_sites_in_r²SCAN": [{"neighbours": "2 Si at 1.63 Å", "Bader_charge_e": -1.64}]}, {"line": "Si 2p", "atom": "Si13", "which": "of the Si at and around the defect, the one with the largest initial-state shift, which is on or near a site of its own, 3.2 Å from the nearest part of the defect", "neighbours_in_r²SCAN": "1 O at 1.62 Å and 3 N at 1.72 to 1.73 Å", "Bader_charge_in_r²SCAN_e": 3.12, "against": "the line of Si in the perfect crystal", "shift_eV": {"r²SCAN": -0.27, "HSE06": -0.27, "PBEsol": -0.26}, "agreement_between_methods": "The three methods agree on the sign. They span 0.01 eV, or 4% of their mean size.", "parts_in_r²SCAN_eV": {"initial_state": -0.22, "screening": -0.05}, "alignment_and_images_included_in_r²SCAN_eV": 0.09, "reference_sites_in_r²SCAN": [{"neighbours": "1 O at 1.63 Å and 3 N at 1.72 to 1.73 Å", "Bader_charge_e": 3.13}]}], "structure_in_r²SCAN": {"shape": "One Sn lies on a 4-fold site of Si, with 1 O at 1.92 Å and 3 N at 1.97 to 1.99 Å.", "largest_force_eV_per_Å": 0.03, "triplet_above_the_closed_shell_at_this_structure_and_k_point_eV": 5.23, "nearest_and_most_shifted_atoms": {"columns": "atom, x, y and z (Å from the defect's middle), Bader charge (e), and initial-state shift (eV; N 1s, O 1s and Si 2p) from its own site in the perfect crystal, or for one of the defect's own atoms from its reference", "rows": ["Sn1 0.000 0.000 0.000 +2.25 –", "O2 1.776 0.575 0.443 -1.45 -0.05", "N3 -0.455 -0.222 -1.904 -2.06 +0.06", "N4 -1.243 1.288 0.846 -2.08 +0.04", "N5 -0.413 -1.766 0.823 -2.08 +0.02", "Si6 -1.422 1.044 -2.491 +3.13 -0.10", "Si7 -0.099 -1.774 2.487 +3.13 -0.07", "Si8 -0.093 -1.774 -2.497 +3.13 -0.04", "Si9 -1.454 1.055 2.511 +3.13 -0.12", "Si10 -1.474 2.755 0.009 +3.13 -0.06", "N11 -1.019 2.515 -1.653 -2.31 +0.16", "Si12 -1.389 -2.894 0.007 +3.13 -0.05", "Si13 3.222 -0.030 0.046 +3.12 -0.22", "N14 -0.489 -0.222 3.179 -2.31 +0.13", "O15 1.476 -2.050 -2.152 -1.64 +0.09", "N16 -1.014 -2.991 -1.678 -2.31 +0.08", "N17 4.250 1.147 0.758 -2.30 -0.09", "Si18 -0.089 3.759 -2.415 +3.12 +0.09", "N19 -4.827 1.172 0.775 -2.31 +0.11"]}, "primitive_cell_Å": ["0.0000 0.0000 4.8559", "4.4423 2.7505 0.0000", "-4.4423 2.7505 0.0000"], "supercell_matrix": [[-2, 2, 1], [-2, -2, -1], [0, -2, 1]], "nearest_image_Å": 13.5}, "run_times": ["r²SCAN relaxation in VASP, with core levels and a triplet's single point (160 atoms): 1,156 s on 16 vCPUs (AMD EPYC).", "r²SCAN relaxation of the perfect cell in VASP, with core levels (160 atoms): 292 s on 16 vCPUs (AMD EPYC).", "r²SCAN single point in VASP, and its Bader charges in critic2, 2 runs (160 atoms): 375 to 393 s each on 16 vCPUs (AMD EPYC).", "r²SCAN single points without a core hole and with each, in VASP, from a semilocal warm-up, 4 runs (160 atoms): 330 to 887 s each on 16 vCPUs (AMD EPYC).", "HSE06 single point without a core hole, in VASP, from a semilocal warm-up, 2 runs (160 atoms): 838 to 1,228 s each on 16 vCPUs (AMD EPYC).", "HSE06 single point with a core hole, in VASP, from a semilocal warm-up, 6 runs (160 atoms): 564 to 1,109 s each on 16 vCPUs (AMD EPYC, Intel Xeon).", "PBEsol single points without a core hole and with each, in VASP, from a semilocal warm-up, 4 runs (160 atoms): 149 to 404 s each on 16 vCPUs (AMD EPYC, Intel Xeon).", "PBEsol single point without a core hole, in VASP, from a semilocal warm-up (160 atoms): 70 s on 16 vCPUs (AMD EPYC)."]}